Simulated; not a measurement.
{"formula": "CuGaOS", "space_group": "P2_1/c", "property": "point defect", "of": {"defect": "F on S's site"}, "method": {"name": "HSE06 supercell at one k-point, with the atoms held where r²SCAN left them after a search in PBEsol, and corrected for its size", "program": "VASP 6.6.1, with our DFT code for the band gap and the permittivities, and pydefect 0.10.1 for the correction"}, "notes": ["Only the nearest neighbours are listed, so longer bonds may be left out.", "The remaining notes are on the crystal's structure and ground state.", "r²SCAN puts Cu's and Ag's filled d levels too high, so such a compound's gap is typically 0.6 to 1.1 eV too narrow, and can close."], "caution": "Some of these results are doubtful; see the notes after them.", "values": {"host_band_gap_eV": 1.34, "stable_charges": [1, -1], "transition_levels": [{"charges": "+1/-1", "above_valence_band_eV": 1.2, "below_conduction_band_eV": 0.14}]}, "structure": {"cell": {"a": 8.685, "b": 5.255, "c": 5.884, "beta": 86.36}, "sites": [["Cu", "4e", 0.0231, 0.2452, 0.4938], ["Ga", "4e", 0.3911, 0.0846, 0.6725], ["O", "4e", 0.468, 0.1907, 0.3785], ["S", "4e", 0.1461, 0.5139, 0.2384]], "relaxed_in": "r²SCAN", "starting_structure": "a calculated one from the Open Quantum Materials Database"}, "ground_state": {"method": "r²SCAN", "program": "our DFT code", "energy_above_hull_meV_per_atom": 90, "magnetic_order": "none"}, "notes_on_the_results": {"notes": ["Charges from +1 to −1 were calculated, in a supercell of 64 atoms whose images lie 10.5 Å apart. There, at one mean-value k-point, away from Γ, VASP relaxed twelve defect structures with PBEsol, and then, with r²SCAN, the best at each charge that the defect held. A relaxation stops, often at its first step in the second functional, once it is predicted to gain under 4 meV more in the first or 8 meV in the second, and that gain is counted. One that runs out of steps may have up to 50 meV left. The size correction (after Kumagai and Oba) uses a static permittivity of 8.4 to 11.0 by axis, from our DFT code's perturbation theory with r²SCAN. That functional gives this crystal a direct gap of only 0.44 eV, so the permittivity is a rough one, from a coarse k-mesh that avoids the points of high symmetry.", "VASP then ran HSE06 on two of the defect's structures and on the perfect cell, with the atoms held. Those are the states that were stable in r²SCAN or might become so, and the hybrid hasn't tested any other charge. The valence-band top is the perfect cell's highest level, moved by r²SCAN's step from its k-point to the true top, and the gap of 1.3 eV is HSE06's by our DFT code.", "As the Fermi level rises through the gap, the defect's charge goes from +1 to −1. (+1/−1) lies 1.20 eV above the valence-band top and 0.14 eV below the conduction-band bottom. It takes more than one electron at once (negative U), and there the charge 0 lies 0.11 eV higher by a hydrogen-like estimate.", "Counting from the valence-band top, the study from r²SCAN's energies, in the same gap, has (+1/−1) at 1.02 eV.", "At a charge of +1, it has 1 Ga at 1.78 Å, where S had 1 Ga at 2.20 Å and 4 Cu at 2.28 to 2.44 Å (of which 4 Cu are now 3.07 to 3.16 Å away), and lies 0.4 Å off the site, and 2 Cu atoms have moved 0.7 to 0.8 Å away from the defect's site. At a charge of −1, it has 1 Ga at 1.95 Å and 1 Cu at 2.15 Å, where S had 1 Ga at 2.20 Å and 4 Cu at 2.28 to 2.44 Å (of which 3 Cu are now 2.89 to 3.44 Å away), and lies 1.8 Å off the site."], "on_the_method": {"known_error": "Twenty donors' levels were 0.13 eV from measured ones on average, but the eight deeper than 0.1 eV were 0.3 off and the worst 1.2."}}, "run_times": {"this_property": ["Our DFT code, r²SCAN single point (16 atoms, 36 k-points): 6 s on 4 vCPUs (AMD EPYC 9R45).", "Our DFT code, HSE06 single point (16 atoms, 75 k-points): 1.7 min on 16 vCPUs (Intel Xeon).", "Our DFT code, r²SCAN single point with band energies (16 atoms, 80 k-points, bands at 4 k-points): 20 s on 4 vCPUs (Intel Xeon).", "Our DFT code, r²SCAN DFPT permittivity and Born charges with their ground state (16 atoms, 32 k-points): 90 s on 16 vCPUs (AMD EPYC).", "Our DFT code, r²SCAN DFPT Γ-point phonons with their ground state (16 atoms, 32 k-points): 19 min on 16 vCPUs (Intel Xeon).", "pydefect, finite-size charge corrections, 13 runs: 2 to 4 s each on 4 vCPUs, summing to 36 s.", "Its runs, timed or not, include those on the perfect crystal, and the semilocal search for the defect's structures."]}}